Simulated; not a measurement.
{"material": "TiSb₂ on 4H-SiC(000-1)", "family": "contacts to silicon carbide", "design": {"semiconductor": "4H-SiC", "face": "(000-1)", "contact": "TiSb2"}, "name": "TiSb₂ on 4H-SiC(000-1)", "semiconductor": "4H-SiC", "semiconductor_face": "(000-1)", "contact": "TiSb2", "contact_structure": "relaxed from COD 8100156", "contact_space_group": "I4/mcm", "spin": "none, so any magnetic order is left out", "terminating_element": null, "segregated_element": null, "method": "Periodic cells of alternating semiconductor and contact, each with two interfaces and its own orientation of the contact, which takes the strain. The learned potential PET-MAD chose each cell's endings and arrangement. Our DFT code then relaxed all but the semiconductor's middle in r²SCAN (PAW, 480 eV). A barrier joins r²SCAN's Fermi level to the bulk's HSE06 band edges through the electrostatic potential in that middle, with spin–orbit coupling in the valence edge. It is the named face's, and the interface energy is the mean of that face's and the opposite one's. The interface energy is against the bulk semiconductor and the strained contact, whose strain energy is the learned potential's, at the chemical potentials given, which are in the middle of any range that is left free, and against the pure element for any added atoms. That with no reservoir has each cell at the potentials that favour it least, of those that the two crystals allow. A relaxation has settled once its forces are under 0.12 eV/Å and the next step promises under 0.03 eV, or once they are under 0.35 eV/Å and two steps have gained under 0.03 eV.", "check_against_measurements": {"summary": "This method failed its comparison with measurements on such contacts. Against 8 published barriers of cleanly laid or reacted contacts on bare 6H-SiC, it was 0.39 eV off (root mean square), and 0.18 eV too high on average. Seven more, on oxygen-covered 3C-SiC, were 0.71 eV too low. Over all 15, the difference between two contacts was 0.51 eV off, which is worse than the 0.41 eV of predicting none, and had the right sign in only 12 of 23 pairs that differ by 0.2 eV or more. Most compounds, and interface energies, are unchecked. The calculated gaps are 0.11 to 0.14 eV under the measured ones in Hara's thesis (Kyoto University). So these values are this method's, and aren't known to be a real contact's.", "properties": {}}, "notes": ["on this polar face the barrier is rough, as the potential's slope in the semiconductor's middle is followed in a straight line to the face", "every interface is clean and at 0 K; the search lets the outer 3 to 4 Å of each crystal mix, which for a reactive metal can take up most or all of the contact, as that may be only 11 Å thick", "the search is short and can miss the lowest arrangement, and the barriers have no image lowering or band bending", "the k-mesh is shifted to leave out the zone's centre, so states at a band's very edge aren't sampled; a negative barrier means that the Fermi level lies in the band, and its size is rough", "VASP supplied the band edges' small steps from the k-mesh to the true extrema, and the spin–orbit shift", "the search could add or remove outer atoms, so the element that meets the contact needn't be the one that usually ends this face"], "electron_barrier_eV": 1.39, "hole_barrier_eV": 1.74, "hse06_band_gap_eV": 3.14, "interface_energy_J_per_m2": 1.8, "interface_energy_with_no_reservoir_J_per_m2": 2.18, "values_are": "means over the cells", "cells_without_a_result": 0, "barrier_standard_error_eV": 0.19, "barrier_standard_error_is": "from the 0.27 eV by which such a contact's cells usually scatter", "chemical_potentials_against_the_elements_eV": {"Si": -0.36, "C": -0.36, "Ti": -0.63, "Sb": -0.32}, "cells": [{"contact_face": "(112)", "contact_strains_percent": [-2.6, -4.1], "area_angstrom2": 49.2, "formula": "C54Sb22Si54Ti15", "electron_barrier_eV": 1.35, "hole_barrier_eV": 1.79, "interface_energy_J_per_m2": 1.77, "rough_electron_barrier_at_the_opposite_face_eV": 1.25, "k_mesh": [6, 4, 1], "largest_force_eV_per_angstrom": 0.089, "relaxation_settled": true, "thickest_mixed_layer_angstrom": 0.0, "contact_atoms": 37, "contact_atoms_over_3.6_angstrom_from_the_semiconductors": 24, "structure_from_the_learned_potential": {"lattice_angstrom": [[4.614, 2.664, 0.0], [-4.614, 7.991, 0.0], [-1.631, 0.807, 38.828]], "species": ["Ti", "Ti", "Sb", "Sb", "Sb", "Sb", "Ti", "Ti", "Sb", "Sb", "Ti", "Si", "Si", "Si", "Si", "Si", "Si", "C", "C", "C", "C", "C", "C", "Si", "Si", "Si", "Si", "Si", "Si", "C", "C", "C", "C", "C", "C", "Si", "Si", "Si", "Si", "Si", "Si", "C", "C", "C", "C", "C", "C", "Si", "Si", "Si", "Si", "Si", "Si", "C", "C", "C", "C", "C", "C", "Si", "Si", "Si", "Si", "Si", "Si", "C", "C", "C", "C", "C", "C", "Si", "Si", "Si", "Si", "Si", "Si", "C", "C", "C", "C", "C", "C", "Si", "Si", "Si", "Si", "Si", "Si", "C", "C", "C", "C", "C", "C", "Si", "Si", "Si", "Si", "Si", "Si", "C", "C", "C", "C", "C", "C", "Si", "Si", "Si", "Si", "Si", "Si", "C", "C", "C", "C", "C", "C", "Ti", "Ti", "Ti", "Ti", "Sb", "Sb", "Sb", "Sb", "Ti", "Ti", "Sb", "Sb", "Sb", "Sb", "Sb", "Ti", "Ti", "Sb", "Sb", "Sb", "Sb", "Ti", "Ti", "Sb", "Sb", "Sb"], "cartesian_positions_angstrom": [[2.069, 5.697, -15.491], [-0.206, 9.632, -15.491], [-0.666, 5.13, -15.349], [-2.062, 7.543, -15.344], [1.973, 2.936, -14.84], [0.719, 7.538, -13.167], [0.798, 4.684, -12.987], [-1.714, 9.04, -12.973], [0.302, 0.278, -12.866], [-1.163, 2.813, -12.867], [-1.574, 6.202, -12.375], [0.038, 5.283, -10.452], [-1.56, 8.049, -10.45], [1.567, 2.679, -10.459], [1.505, 7.975, -10.377], [-0.007, 10.66, -10.304], [3.074, 5.323, -10.306], [-1.532, 6.22, -9.877], [-0.008, 8.878, -9.759], [1.531, 6.213, -9.759], [0.014, 3.535, -9.75], [1.528, 0.909, -9.745], [3.073, 3.552, -9.726], [-1.537, 6.218, -7.928], [1.538, 0.899, -7.863], [-0.003, 8.88, -7.866], [0.009, 3.548, -7.866], [1.535, 6.214, -7.866], [3.077, 3.554, -7.844], [-3.067, 7.101, -7.272], [-0.009, 7.1, -7.272], [-1.538, 4.45, -7.274], [-1.536, 9.768, -7.242], [1.538, 4.443, -7.242], [0.002, 1.78, -7.234], [-1.537, 9.768, -5.346], [0.001, 1.779, -5.344], [-0.005, 7.102, -5.36], [-3.071, 7.102, -5.361], [1.538, 4.442, -5.346], [-1.538, 4.446, -5.362], [0.003, 8.878, -4.729], [1.539, 0.885, -4.723], [1.536, 6.221, -4.729], [-1.538, 6.216, -4.725], [3.076, 3.553, -4.719], [-0.003, 3.557, -4.723], [0.0, 8.879, -2.832], [1.538, 0.888, -2.832], [1.538, 6.215, -2.832], [-1.538, 6.215, -2.832], [3.076, 3.552, -2.832], [0.0, 3.552, -2.832], [-3.076, 5.327, -2.209], [-1.538, 7.991, -2.209], [-1.538, 2.664, -2.209], [0.0, 5.327, -2.209], [0.0, 0.0, -2.209], [1.538, 2.664, -2.209], [-3.076, 5.327, -0.315], [-1.538, 7.991, -0.315], [-1.538, 2.664, -0.315], [0.0, 5.327, -0.315], [0.0, 0.0, -0.315], [1.538, 2.664, -0.315], [0.0, 8.879, 0.315], [1.538, 0.888, 0.315], [1.538, 6.215, 0.315], [-1.538, 6.215, 0.315], [3.076, 3.552, 0.315], [0.0, 3.552, 0.315], [0.0, 8.879, 2.203], [1.538, 0.888, 2.203], [1.538, 6.215, 2.203], [-1.538, 6.215, 2.203], [3.076, 3.552, 2.203], [0.0, 3.552, 2.203], [-1.538, 9.767, 2.826], [0.0, 1.776, 2.826], [0.0, 7.103, 2.826], [-3.076, 7.103, 2.826], [1.538, 4.44, 2.826], [-1.538, 4.44, 2.826], [-1.536, 9.764, 4.718], [-0.001, 1.775, 4.722], [-0.002, 7.105, 4.718], [-3.07, 7.106, 4.719], [1.536, 4.438, 4.72], [-1.539, 4.438, 4.722], [0.009, 8.883, 5.353], [1.537, 0.89, 5.358], [1.529, 6.218, 5.353], [-1.536, 6.213, 5.359], [3.074, 3.542, 5.353], [-0.0, 3.551, 5.358], [0.021, 8.889, 7.232], [3.062, 3.527, 7.233], [1.512, 6.212, 7.233], [1.544, 0.897, 7.245], [-1.525, 6.212, 7.245], [-0.003, 3.548, 7.246], [3.047, 5.308, 7.798], [-1.511, 8.004, 7.82], [0.009, 0.002, 7.886], [-3.068, 5.33, 7.886], [1.528, 2.658, 7.892], [-0.007, 5.319, 7.892], [2.995, 5.278, 9.642], [-1.456, 8.035, 9.69], [0.002, 0.083, 9.787], [-2.999, 5.281, 9.787], [1.468, 2.671, 9.827], [-0.026, 5.257, 9.828], [-0.138, 3.468, 10.371], [-1.491, 6.301, 10.392], [-2.975, 8.872, 10.392], [3.037, 3.561, 10.452], [1.529, 6.172, 10.452], [0.035, 8.897, 10.492], [-3.039, 7.121, 11.731], [0.131, 7.055, 12.048], [3.099, 1.91, 12.05], [-1.298, 2.79, 12.092], [-1.836, 5.259, 13.268], [0.567, 1.095, 13.274], [1.069, 4.158, 13.476], [-0.412, 8.638, 14.467], [1.866, 2.062, 15.62], [-0.355, 5.908, 15.62], [-2.292, 3.858, 15.847], [3.735, 4.07, 15.854], [-2.785, 7.27, 16.206], [0.776, 3.995, 17.483], [-1.16, 9.814, 18.157], [-1.635, 5.35, 18.235], [0.741, 1.233, 18.24], [0.235, 7.402, 18.161], [2.888, 5.217, 18.94], [-2.767, 7.276, 20.045], [-0.146, 5.099, 20.789], [4.016, 3.219, 20.767], [1.722, 7.191, 20.768], [1.271, 2.642, 20.796], [-0.693, 8.476, 21.584], [2.881, 5.208, 22.525]]}, "structure_relaxed_in_r2scan": {"lattice_angstrom": [[4.614, 2.664, 0.0], [-4.614, 7.991, 0.0], [-1.551, 0.862, 38.842]], "species": ["Ti", "Ti", "Sb", "Sb", "Sb", "Sb", "Ti", "Ti", "Sb", "Sb", "Ti", "Si", "Si", "Si", "Si", "Si", "Si", "C", "C", "C", "C", "C", "C", "Si", "Si", "Si", "Si", "Si", "Si", "C", "C", "C", "C", "C", "C", "Si", "Si", "Si", "Si", "Si", "Si", "C", "C", "C", "C", "C", "C", "Si", "Si", "Si", "Si", "Si", "Si", "C", "C", "C", "C", "C", "C", "Si", "Si", "Si", "Si", "Si", "Si", "C", "C", "C", "C", "C", "C", "Si", "Si", "Si", "Si", "Si", "Si", "C", "C", "C", "C", "C", "C", "Si", "Si", "Si", "Si", "Si", "Si", "C", "C", "C", "C", "C", "C", "Si", "Si", "Si", "Si", "Si", "Si", "C", "C", "C", "C", "C", "C", "Si", "Si", "Si", "Si", "Si", "Si", "C", "C", "C", "C", "C", "C", "Ti", "Ti", "Ti", "Ti", "Sb", "Sb", "Sb", "Sb", "Ti", "Ti", "Sb", "Sb", "Sb", "Sb", "Sb", "Ti", "Ti", "Sb", "Sb", "Sb", "Sb", "Ti", "Ti", "Sb", "Sb", "Sb"], "cartesian_positions_angstrom": [[2.007, 5.65, -15.483], [-0.267, 9.588, -15.482], [-0.741, 5.082, -15.359], [-2.132, 7.492, -15.356], [1.906, 2.889, -14.818], [0.718, 7.53, -13.25], [0.766, 4.713, -13.024], [-1.697, 8.982, -13.018], [0.269, 0.282, -12.868], [-1.173, 2.773, -12.868], [-1.591, 6.192, -12.365], [0.036, 5.276, -10.453], [-1.568, 8.053, -10.452], [1.575, 2.683, -10.506], [1.504, 7.974, -10.374], [-0.0, 10.674, -10.301], [3.09, 5.321, -10.302], [-1.532, 6.221, -9.867], [-0.006, 8.883, -9.762], [1.537, 6.212, -9.762], [0.016, 3.538, -9.74], [1.532, 0.91, -9.736], [3.077, 3.555, -9.723], [-1.536, 6.218, -7.918], [1.54, 0.905, -7.863], [0.001, 8.881, -7.867], [0.015, 3.547, -7.865], [1.538, 6.217, -7.868], [3.078, 3.555, -7.846], [-3.066, 7.104, -7.266], [-0.005, 7.102, -7.266], [-1.533, 4.449, -7.268], [-1.532, 9.769, -7.236], [1.541, 4.446, -7.237], [0.003, 1.779, -7.225], [-1.535, 9.768, -5.346], [0.003, 1.779, -5.342], [-0.002, 7.103, -5.359], [-3.068, 7.103, -5.36], [1.54, 4.443, -5.346], [-1.535, 4.446, -5.361], [0.006, 8.879, -4.727], [1.541, 0.887, -4.72], [1.54, 6.221, -4.727], [-1.535, 6.217, -4.724], [3.077, 3.553, -4.716], [0.0, 3.556, -4.72], [0.0, 8.879, -2.832], [1.538, 0.888, -2.832], [1.538, 6.215, -2.832], [-1.538, 6.215, -2.832], [3.076, 3.552, -2.832], [0.0, 3.552, -2.832], [-3.076, 5.327, -2.209], [-1.538, 7.991, -2.209], [-1.538, 2.664, -2.209], [0.0, 5.327, -2.209], [0.0, 0.0, -2.209], [1.538, 2.664, -2.209], [-3.076, 5.327, -0.315], [-1.538, 7.991, -0.315], [-1.538, 2.664, -0.315], [0.0, 5.327, -0.315], [0.0, 0.0, -0.315], [1.538, 2.664, -0.315], [0.0, 8.879, 0.315], [1.538, 0.888, 0.315], [1.538, 6.215, 0.315], [-1.538, 6.215, 0.315], [3.076, 3.552, 0.315], [0.0, 3.552, 0.315], [0.0, 8.879, 2.203], [1.538, 0.888, 2.203], [1.538, 6.215, 2.203], [-1.538, 6.215, 2.203], [3.076, 3.552, 2.203], [0.0, 3.552, 2.203], [-1.538, 9.767, 2.826], [0.0, 1.776, 2.826], [0.0, 7.103, 2.826], [-3.076, 7.103, 2.826], [1.538, 4.44, 2.826], [-1.538, 4.44, 2.826], [-1.536, 9.767, 4.718], [0.0, 1.777, 4.721], [0.001, 7.105, 4.718], [-3.07, 7.106, 4.718], [1.538, 4.439, 4.722], [-1.536, 4.439, 4.721], [0.009, 8.884, 5.345], [1.54, 0.89, 5.353], [1.535, 6.219, 5.349], [-1.535, 6.215, 5.353], [3.078, 3.546, 5.349], [0.001, 3.551, 5.355], [0.023, 8.892, 7.226], [3.067, 3.54, 7.235], [1.525, 6.212, 7.235], [1.546, 0.902, 7.242], [-1.522, 6.214, 7.242], [-0.002, 3.55, 7.248], [3.056, 5.314, 7.825], [-1.51, 8.006, 7.821], [0.013, 0.002, 7.872], [-3.068, 5.337, 7.872], [1.535, 2.665, 7.878], [0.001, 5.324, 7.878], [3.009, 5.288, 9.696], [-1.461, 8.034, 9.687], [-0.006, 0.081, 9.766], [-3.008, 5.28, 9.766], [1.506, 2.688, 9.802], [0.006, 5.285, 9.802], [-0.087, 3.5, 10.355], [-1.498, 6.283, 10.361], [-2.996, 8.878, 10.361], [3.067, 3.55, 10.427], [1.532, 6.206, 10.427], [0.036, 8.899, 10.476], [-2.978, 7.158, 11.661], [0.013, 7.091, 12.052], [3.071, 1.79, 12.053], [-1.049, 2.939, 12.162], [-1.886, 5.314, 13.329], [0.586, 1.028, 13.334], [1.198, 4.232, 13.455], [-0.498, 8.588, 14.61], [1.766, 2.103, 15.658], [-0.368, 5.799, 15.656], [-2.341, 3.84, 15.958], [3.696, 4.037, 15.961], [-2.848, 7.23, 16.251], [0.721, 3.964, 17.559], [-1.203, 9.797, 18.235], [-1.694, 5.323, 18.308], [0.691, 1.192, 18.309], [0.199, 7.371, 18.234], [2.853, 5.194, 19.015], [-2.79, 7.263, 20.082], [-0.153, 5.102, 20.832], [4.009, 3.213, 20.826], [1.716, 7.185, 20.825], [1.27, 2.637, 20.833], [-0.715, 8.462, 21.647], [2.883, 5.211, 22.557]]}}, {"contact_face": "(101)", "contact_strains_percent": [1.0, -4.3], "area_angstrom2": 57.4, "formula": "C63Sb22Si63Ti15", "electron_barrier_eV": 1.44, "hole_barrier_eV": 1.7, "interface_energy_J_per_m2": 1.84, "rough_electron_barrier_at_the_opposite_face_eV": 1.11, "k_mesh": [6, 4, 1], "largest_force_eV_per_angstrom": 0.137, "relaxation_settled": true, "thickest_mixed_layer_angstrom": 0.0, "contact_atoms": 37, "contact_atoms_over_3.6_angstrom_from_the_semiconductors": 23, "structure_from_the_learned_potential": {"lattice_angstrom": [[4.614, 2.664, 0.0], [-7.689, 7.991, 0.0], [1.282, -2.687, 36.671]], "species": ["Sb", "Sb", "Ti", "Ti", "Sb", "Sb", "Ti", "Ti", "Sb", "Sb", "Sb", "Sb", "Ti", "Si", "Si", "Si", "Si", "Si", "Si", "Si", "C", "C", "C", "C", "C", "C", "C", "Si", "Si", "Si", "Si", "Si", "Si", "Si", "C", "C", "C", "C", "C", "C", "C", "Si", "Si", "Si", "Si", "Si", "Si", "Si", "C", "C", "C", "C", "C", "C", "C", "Si", "Si", "Si", "Si", "Si", "Si", "Si", "C", "C", "C", "C", "C", "C", "C", "Si", "Si", "Si", "Si", "Si", "Si", "Si", "C", "C", "C", "C", "C", "C", "C", "Si", "Si", "Si", "Si", "Si", "Si", "Si", "C", "C", "C", "C", "C", "C", "C", "Si", "Si", "Si", "Si", "Si", "Si", "Si", "C", "C", "C", "C", "C", "C", "C", "Si", "Si", "Si", "Si", "Si", "Si", "Si", "C", "C", "C", "C", "C", "C", "C", "Si", "Si", "Si", "Si", "Si", "Si", "Si", "C", "C", "C", "C", "C", "C", "C", "Ti", "Ti", "Ti", "Ti", "Sb", "Sb", "Sb", "Sb", "Ti", "Ti", "Sb", "Sb", "Sb", "Sb", "Ti", "Ti", "Sb", "Sb", "Sb", "Sb", "Ti", "Ti", "Sb", "Sb"], "cartesian_positions_angstrom": [[3.069, 2.466, -16.008], [-2.97, 5.084, -16.05], [-6.524, 8.41, -15.431], [-0.298, 5.868, -15.394], [-0.208, 3.005, -15.136], [-1.97, 8.183, -15.045], [1.941, 2.379, -13.384], [-2.992, 5.471, -13.326], [1.999, 5.246, -13.364], [-4.542, 7.806, -13.114], [-0.105, 0.629, -12.782], [-0.648, 6.682, -12.569], [-0.248, 3.719, -12.325], [1.574, 2.661, -10.527], [-3.046, 5.325, -10.505], [-4.623, 7.973, -10.414], [-1.574, 2.664, -10.385], [-7.669, 8.008, -10.329], [-1.51, 7.938, -10.321], [-0.013, 5.377, -10.272], [0.013, 3.548, -9.834], [-3.069, 8.864, -9.827], [-4.602, 6.21, -9.784], [-6.124, 8.892, -9.779], [3.068, 3.55, -9.771], [-3.075, 3.578, -9.743], [-1.572, 6.203, -9.661], [0.002, 3.552, -7.901], [-6.14, 8.888, -7.883], [3.068, 3.556, -7.881], [-4.608, 6.213, -7.877], [-3.075, 8.873, -7.878], [-3.072, 3.564, -7.86], [-1.548, 6.212, -7.812], [0.003, 1.78, -7.275], [-6.152, 7.106, -7.272], [1.532, 4.441, -7.264], [-4.606, 9.77, -7.263], [-1.529, 4.429, -7.238], [-3.088, 7.11, -7.238], [0.001, 7.11, -7.237], [0.001, 1.779, -5.362], [-6.152, 7.105, -5.359], [-4.611, 9.769, -5.356], [0.002, 7.108, -5.343], [-3.082, 7.109, -5.342], [1.535, 4.44, -5.358], [-1.533, 4.434, -5.344], [1.539, 0.889, -4.732], [-4.617, 6.22, -4.72], [-3.075, 8.884, -4.723], [-3.075, 3.55, -4.722], [-1.539, 6.216, -4.723], [3.076, 3.554, -4.731], [0.003, 3.55, -4.722], [1.538, 0.888, -2.832], [-4.614, 6.215, -2.832], [-3.076, 8.879, -2.832], [-3.076, 3.552, -2.832], [-1.538, 6.215, -2.832], [3.076, 3.552, -2.832], [0.0, 3.552, -2.832], [-4.614, 7.991, -2.209], [-3.076, 5.327, -2.209], [-1.538, 7.991, -2.209], [-1.538, 2.664, -2.209], [0.0, 5.327, -2.209], [0.0, 0.0, -2.209], [1.538, 2.664, -2.209], [-4.614, 7.991, -0.315], [-3.076, 5.327, -0.315], [-1.538, 7.991, -0.315], [-1.538, 2.664, -0.315], [0.0, 5.327, -0.315], [0.0, 0.0, -0.315], [1.538, 2.664, -0.315], [1.538, 0.888, 0.315], [-4.614, 6.215, 0.315], [-3.076, 8.879, 0.315], [-3.076, 3.552, 0.315], [-1.538, 6.215, 0.315], [3.076, 3.552, 0.315], [0.0, 3.552, 0.315], [1.538, 0.888, 2.203], [-4.614, 6.215, 2.203], [-3.076, 8.879, 2.203], [-3.076, 3.552, 2.203], [-1.538, 6.215, 2.203], [3.076, 3.552, 2.203], [0.0, 3.552, 2.203], [0.0, 1.776, 2.826], [-6.152, 7.103, 2.826], [-4.614, 9.767, 2.826], [0.0, 7.103, 2.826], [-3.076, 7.103, 2.826], [1.538, 4.44, 2.826], [-1.538, 4.44, 2.826], [-0.003, 1.773, 4.723], [-6.154, 7.107, 4.719], [-4.617, 9.765, 4.726], [0.001, 7.102, 4.718], [-3.075, 7.107, 4.719], [1.542, 4.436, 4.719], [-1.535, 4.438, 4.716], [1.531, 0.886, 5.365], [-4.615, 6.217, 5.347], [-3.074, 8.882, 5.359], [-3.073, 3.548, 5.347], [-1.538, 6.214, 5.352], [3.076, 3.546, 5.366], [0.003, 3.553, 5.348], [-4.616, 6.222, 7.224], [-3.066, 3.54, 7.226], [-1.536, 6.207, 7.231], [0.004, 3.552, 7.229], [-3.075, 8.889, 7.246], [1.519, 0.885, 7.255], [3.077, 3.54, 7.261], [-3.09, 5.317, 7.835], [-1.518, 2.664, 7.848], [-1.532, 7.984, 7.849], [-4.611, 8.002, 7.854], [0.006, 5.331, 7.861], [1.522, 2.66, 7.874], [-3.084, 10.643, 7.922], [-3.124, 5.267, 9.71], [-1.493, 7.964, 9.729], [-4.613, 8.026, 9.737], [-1.476, 2.626, 9.744], [0.02, 5.36, 9.756], [1.508, 2.662, 9.774], [4.541, 2.65, 9.869], [-1.602, 6.16, 10.36], [-4.618, 6.267, 10.383], [-2.994, 3.507, 10.388], [3.006, 3.563, 10.406], [-6.17, 8.841, 10.397], [-3.023, 8.831, 10.446], [0.004, 3.607, 10.459], [-3.042, 7.05, 11.755], [-1.531, 4.474, 11.89], [1.555, 4.384, 11.991], [-6.099, 6.73, 12.072], [1.68, 1.485, 12.597], [0.184, 6.86, 12.863], [3.759, 3.343, 13.784], [-2.374, 6.058, 14.205], [-3.925, 8.508, 14.382], [-2.458, 3.21, 14.581], [0.201, 3.863, 14.566], [-5.906, 6.61, 14.958], [1.566, 1.681, 16.033], [0.046, 7.044, 16.34], [-1.85, 5.017, 16.771], [-3.433, 10.343, 16.64], [-1.816, 2.136, 17.135], [-3.381, 7.522, 17.168], [0.345, 4.241, 18.513], [-5.842, 6.896, 18.482], [-1.213, 6.719, 18.975], [0.39, 1.397, 18.891], [-3.079, 4.683, 19.506], [3.082, 2.028, 19.397]]}, "structure_relaxed_in_r2scan": {"lattice_angstrom": [[4.614, 2.664, 0.0], [-7.689, 7.991, 0.0], [1.272, -2.901, 36.58]], "species": ["Sb", "Sb", "Ti", "Ti", "Sb", "Sb", "Ti", "Ti", "Sb", "Sb", "Sb", "Sb", "Ti", "Si", "Si", "Si", "Si", "Si", "Si", "Si", "C", "C", "C", "C", "C", "C", "C", "Si", "Si", "Si", "Si", "Si", "Si", "Si", "C", "C", "C", "C", "C", "C", "C", "Si", "Si", "Si", "Si", "Si", "Si", "Si", "C", "C", "C", "C", "C", "C", "C", "Si", "Si", "Si", "Si", "Si", "Si", "Si", "C", "C", "C", "C", "C", "C", "C", "Si", "Si", "Si", "Si", "Si", "Si", "Si", "C", "C", "C", "C", "C", "C", "C", "Si", "Si", "Si", "Si", "Si", "Si", "Si", "C", "C", "C", "C", "C", "C", "C", "Si", "Si", "Si", "Si", "Si", "Si", "Si", "C", "C", "C", "C", "C", "C", "C", "Si", "Si", "Si", "Si", "Si", "Si", "Si", "C", "C", "C", "C", "C", "C", "C", "Si", "Si", "Si", "Si", "Si", "Si", "Si", "C", "C", "C", "C", "C", "C", "C", "Ti", "Ti", "Ti", "Ti", "Sb", "Sb", "Sb", "Sb", "Ti", "Ti", "Sb", "Sb", "Sb", "Sb", "Ti", "Ti", "Sb", "Sb", "Sb", "Sb", "Ti", "Ti", "Sb", "Sb"], "cartesian_positions_angstrom": [[3.164, 2.654, -15.976], [-2.918, 5.241, -16.037], [-6.425, 8.572, -15.456], [-0.271, 6.044, -15.284], [-0.162, 3.142, -15.149], [-1.852, 8.422, -15.093], [1.861, 2.458, -13.38], [-3.06, 5.445, -13.279], [1.937, 5.266, -13.355], [-4.504, 7.865, -13.139], [-0.144, 0.634, -12.815], [-0.737, 6.733, -12.562], [-0.322, 3.714, -12.285], [1.568, 2.644, -10.539], [-3.039, 5.313, -10.503], [-4.627, 7.965, -10.423], [-1.58, 2.633, -10.375], [-7.663, 7.998, -10.362], [-1.506, 7.926, -10.293], [-0.01, 5.385, -10.273], [0.0, 3.55, -9.839], [-3.067, 8.853, -9.833], [-4.595, 6.2, -9.781], [-6.13, 8.879, -9.773], [3.072, 3.529, -9.767], [-3.072, 3.56, -9.731], [-1.563, 6.193, -9.643], [-0.003, 3.546, -7.902], [-6.143, 8.878, -7.888], [3.066, 3.544, -7.884], [-4.608, 6.206, -7.878], [-3.074, 8.867, -7.883], [-3.076, 3.555, -7.855], [-1.551, 6.202, -7.805], [0.0, 1.773, -7.274], [-6.153, 7.097, -7.265], [1.531, 4.432, -7.258], [-4.607, 9.76, -7.259], [-1.532, 4.42, -7.23], [-3.088, 7.105, -7.231], [-0.001, 7.103, -7.228], [0.001, 1.774, -5.365], [-6.154, 7.1, -5.36], [-4.611, 9.764, -5.358], [0.002, 7.104, -5.341], [-3.083, 7.105, -5.342], [1.534, 4.433, -5.357], [-1.533, 4.427, -5.342], [1.538, 0.886, -4.731], [-4.618, 6.216, -4.717], [-3.076, 8.88, -4.721], [-3.076, 3.546, -4.719], [-1.541, 6.211, -4.721], [3.077, 3.55, -4.73], [0.004, 3.544, -4.72], [1.538, 0.888, -2.832], [-4.614, 6.215, -2.832], [-3.076, 8.879, -2.832], [-3.076, 3.552, -2.832], [-1.538, 6.215, -2.832], [3.076, 3.552, -2.832], [0.0, 3.552, -2.832], [-4.614, 7.991, -2.209], [-3.076, 5.327, -2.209], [-1.538, 7.991, -2.209], [-1.538, 2.664, -2.209], [0.0, 5.327, -2.209], [0.0, 0.0, -2.209], [1.538, 2.664, -2.209], [-4.614, 7.991, -0.315], [-3.076, 5.327, -0.315], [-1.538, 7.991, -0.315], [-1.538, 2.664, -0.315], [0.0, 5.327, -0.315], [0.0, 0.0, -0.315], [1.538, 2.664, -0.315], [1.538, 0.888, 0.315], [-4.614, 6.215, 0.315], [-3.076, 8.879, 0.315], [-3.076, 3.552, 0.315], [-1.538, 6.215, 0.315], [3.076, 3.552, 0.315], [0.0, 3.552, 0.315], [1.538, 0.888, 2.203], [-4.614, 6.215, 2.203], [-3.076, 8.879, 2.203], [-3.076, 3.552, 2.203], [-1.538, 6.215, 2.203], [3.076, 3.552, 2.203], [0.0, 3.552, 2.203], [0.0, 1.776, 2.826], [-6.152, 7.103, 2.826], [-4.614, 9.767, 2.826], [0.0, 7.103, 2.826], [-3.076, 7.103, 2.826], [1.538, 4.44, 2.826], [-1.538, 4.44, 2.826], [-0.006, 1.776, 4.724], [-6.157, 7.107, 4.722], [-4.62, 9.767, 4.727], [-0.002, 7.104, 4.721], [-3.078, 7.108, 4.723], [1.539, 4.438, 4.72], [-1.54, 4.44, 4.719], [1.528, 0.888, 5.36], [-4.618, 6.22, 5.348], [-3.078, 8.884, 5.356], [-3.078, 3.551, 5.347], [-1.542, 6.216, 5.35], [3.073, 3.548, 5.359], [-0.0, 3.558, 5.343], [-4.621, 6.223, 7.234], [-3.073, 3.547, 7.235], [-1.542, 6.214, 7.238], [-0.002, 3.557, 7.23], [-3.081, 8.894, 7.249], [1.513, 0.892, 7.257], [3.072, 3.547, 7.259], [-3.09, 5.324, 7.846], [-1.523, 2.672, 7.839], [-1.54, 7.986, 7.854], [-4.618, 8.006, 7.848], [-0.005, 5.336, 7.861], [1.516, 2.668, 7.866], [-3.091, 10.651, 7.911], [-3.124, 5.282, 9.732], [-1.516, 7.989, 9.74], [-4.626, 8.033, 9.731], [-1.5, 2.636, 9.737], [0.01, 5.359, 9.761], [1.506, 2.677, 9.771], [4.545, 2.662, 9.86], [-1.599, 6.183, 10.38], [-4.629, 6.269, 10.374], [-3.018, 3.515, 10.356], [3.006, 3.574, 10.392], [-6.175, 8.866, 10.37], [-3.046, 8.844, 10.432], [-0.013, 3.605, 10.442], [-3.081, 7.084, 11.761], [-1.51, 4.462, 11.884], [1.56, 4.376, 12.008], [-6.083, 6.734, 12.118], [1.74, 1.502, 12.568], [0.186, 6.859, 12.8], [3.851, 3.304, 13.79], [-2.34, 6.043, 14.162], [-3.849, 8.514, 14.357], [-2.374, 3.232, 14.492], [0.284, 3.886, 14.616], [-5.832, 6.626, 14.956], [1.651, 1.683, 16.021], [0.126, 7.008, 16.21], [-1.758, 4.971, 16.696], [-3.332, 10.313, 16.626], [-1.742, 2.086, 17.032], [-3.28, 7.49, 17.118], [0.423, 4.203, 18.469], [-5.749, 6.867, 18.443], [-1.122, 6.696, 18.884], [0.436, 1.355, 18.834], [-2.975, 4.646, 19.394], [3.154, 1.968, 19.288]]}}], "notes_on_the_results": {"notes": ["the search could add or remove atoms at the chemical potentials given, as if from a reservoir, and the interface energy includes what that gained; had the two crystals been their only source, with pure elements left over, the same cells would give 2.18 J/m², or less if those elements reacted in turn"]}, "run_times": ["structure search with the learned potential PET-MAD, 2 runs (145 to 163 atoms): 804 to 1,071 s each on 16 vCPUs (AMD EPYC).", "r²SCAN relaxation in our DFT code, 2 runs (145 to 163 atoms): 263 to 394 s each on 16 vCPUs (Intel Xeon).", "r²SCAN single point in our DFT code (145 atoms): 448 s on 16 vCPUs (AMD EPYC).", "r²SCAN single point in our DFT code (163 atoms): 228 s on 16 vCPUs (AMD EPYC)."]}